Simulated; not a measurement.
{"formula": "YNb2O5N", "space_group": "P1", "property": "refractive index and optical absorption", "method": {"name": "r²SCAN by independent particles, moved to HSE06's gap, without excitons, local fields, phonons or spin–orbit coupling", "program": "dft", "known_error": "In our tests on 54 crystals with direct gaps over 1.2 eV, it missed the refractive index measured below the gap by 3% on average, while Abbe numbers were about a quarter too high, and absorption near the edge was often only half the measured."}, "notes": ["The onsets share the error of HSE06's gap. In our tests on 25 oxides of early transition metals to which it gave 2 to 4 eV, HSE06 missed the measured gap, mostly an edge of absorption, by 0.4 eV on average, and was usually too wide.", "Coordinates of k are in the reciprocal axes of the conventional cell.", "The remaining notes are on the crystal's structure and ground state.", "The gap in r²SCAN is typically 20 to 30% too narrow, by our tests."], "structure": {"cell": {"a": 5.247, "b": 5.651, "c": 14.889, "alpha": 90.03, "beta": 89.9, "gamma": 89.58}, "sites": [["Y", "1a", 0, 0, 0], ["Y", "1a", -0.0007, 0.5036, 0.4956], ["Y", "1a", 0.4774, 0.9722, 0.4978], ["Y", "1a", 0.4821, 0.4719, 0.9998], ["Nb", "1a", 0.0491, 0.5434, 0.8291], ["Nb", "1a", 0.0604, 0.0406, 0.659], ["Nb", "1a", 0.4412, 0.4334, 0.3247], ["Nb", "1a", 0.441, 0.9338, 0.1699], ["Nb", "1a", 0.5343, 0.4213, 0.6566], ["Nb", "1a", 0.5589, 0.9217, 0.833], ["Nb", "1a", 0.9214, 0.5497, 0.1638], ["Nb", "1a", 0.9215, 0.05, 0.3307], ["O", "1a", 0.1087, 0.877, 0.2386], ["O", "1a", 0.1105, 0.3779, 0.2537], ["O", "1a", 0.158, 0.3235, 0.9126], ["O", "1a", 0.1982, 0.6798, 0.088], ["O", "1a", 0.2781, 0.7952, 0.9072], ["O", "1a", 0.2007, 0.1793, 0.4034], ["O", "1a", 0.3233, 0.1504, 0.0821], ["O", "1a", 0.3219, 0.6518, 0.4095], ["O", "1a", 0.3756, 0.5962, 0.7597], ["O", "1a", 0.3815, 0.0921, 0.7443], ["O", "1a", 0.659, 0.1435, 0.9148], ["O", "1a", 0.6606, 0.6444, 0.58], ["O", "1a", 0.7572, 0.1674, 0.5937], ["O", "1a", 0.7743, 0.666, 0.9084], ["O", "1a", 0.7096, 0.3067, 0.4061], ["O", "1a", 0.7096, 0.8064, 0.0871], ["O", "1a", 0.8183, 0.8294, 0.4117], ["O", "1a", 0.8212, 0.328, 0.0813], ["O", "1a", 0.864, 0.3727, 0.7457], ["O", "1a", 0.8806, 0.8649, 0.764], ["N", "1a", 0.1589, 0.8125, 0.5852], ["N", "1a", 0.264, 0.2926, 0.5917], ["N", "1a", 0.6078, 0.6205, 0.2368], ["N", "1a", 0.6102, 0.121, 0.255]], "relaxed_in": "r²SCAN", "starting_structure": "a calculated one from the Materials Project"}, "values": {"refractive_index_at_long_wavelengths": 2.32, "electronic_permittivity": 5.39, "refractive_index_at_589_nm": 2.41, "refractive_index_at_589_nm_by_polarisation": {"at 27° from b": 2.33, "at 27° from a": 2.41, "at 22° from c": 2.49}, "birefringence_at_long_wavelengths": 0.14, "birefringence_at_589_nm": 0.161, "abbe_number": 20, "onset_of_direct_absorption_at_1_per_μm_eV": 3.65, "onset_above_band_gap_eV": 0.01, "onset_of_direct_absorption_at_10_per_μm_eV": 4.22, "direct_absorption_at_589_nm_per_μm": 0, "efficiency_of_an_ideal_solar_cell_0.5_μm_thick_by_direct_absorption_percent": 0.7}, "ground_state": {"method": "r²SCAN", "program": "dft", "energy_above_hull_meV_per_atom": 59, "magnetic_order": "none"}, "notes_on_the_results": {"notes": ["Every transition is moved up by 0.83 eV, which makes the least direct gap 3.64 eV, as in HSE06. That is also its band gap.", "The transition across r²SCAN's least direct gap, at the zone-boundary point k = (0, 0, 0.5), is weak: its Kane energy 2|p|²/m is 0.01 eV, as a mean over polarisations. The first transition at that point whose mean Kane energy is 1 eV or more lies 2.01 eV higher.", "Some polarisation reaches 1 per μm at 3.64 eV, and at 3.86 eV all of them do, a spread of 0.22 eV. The first polarisation lies at 39° from b and the last at 46° from c, 89° apart.", "Up to 11 eV, the mean ε₂, smoothed by 0.1 eV, has peaks of 7.4 at 6.2 eV and 5.9 at 9.7 eV."]}, "run_times": {"this_property": ["HSE06 single point with band energies (36 atoms, 24 k-points, bands at 7 k-points): 79 s on 32 vCPUs (AMD EPYC).", "r²SCAN single point with independent-particle optics (36 atoms, 36 k-points, 303 bands, k·p interpolation between the k-points): 86 s on 16 vCPUs (AMD EPYC).", "r²SCAN single point with independent-particle optics (36 atoms, 36 k-points, 1 k-point for the optics, 114 empty bands): 39 s on 16 vCPUs (AMD EPYC).", "Together these used 75 vCPU-minutes."]}}